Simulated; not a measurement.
{"title": "Diffusion of Y through NiAl, by Al vacancies", "series": ["Guests in NiAl, on the Al site", "Y in intermetallic compounds, on a host atom's site"], "method": "Plane-wave PAW DFT in our DFT code, in a neutral periodic cell of the ideal crystal, of fixed size, at 0 K, with no zero-point energy or spin–orbit coupling. The learned potential PET-OMat-S 1.0 proposed starting structures, and gives none of the values. r²SCAN relaxed them with quicker settings: a 2×2×2 k-mesh, a smearing of 0.2 eV, coarser grids, larger cores for a host's late metals, and plane waves that fade out around 390 eV. r²SCAN's energies are single points at those structures, on a 6×6×6 mesh (interpolated from a coarser one) with that cutoff at 510 eV and a search for lower electronic and magnetic states, and are extrapolated from a smearing of 0.1 eV to none. PBEsol, RPBE and optB86b-vdW gave single points on the coarse mesh, with spin only where r²SCAN has moments and with those structures stretched to each one's own lattice, and take r²SCAN's correction for the mesh.", "search": "The potential found 10 forms and tried 76 paths between them. r²SCAN then made 16 relaxations, screened the saddles that could matter by single points, and made 2 climbing-image elastic bands, from bent starts. No saddle's vibrations were calculated. The search allows one vacancy, within 5.2 Å of the guest, and at most one host atom on a wrong site, so it leaves out clusters of vacancies. This is diffusion through the perfect lattice, while in a real film grain boundaries are often much faster.", "definitions": "The migration barrier is the highest saddle of the lowest path found on which the guest can travel without end, over the defect's lowest form. The pair has to travel as a whole, so the vacancy must also get round the guest, or leave it and come back. A binding energy is positive where the two attract. The activation energies are the highest saddle over the lone guest on its site, with and without the cost of making the vacancy, and hold at low temperature while few guests are paired. But where a vacancy costs less than the binding energy, most guests on these sites are paired in equilibrium, so the one with equilibrium vacancies counts from the pair, and equals the migration barrier. Clusters aren't allowed for. A guest that prefers another sort of site has to pay that difference too. A removed host atom goes to a reservoir at either of two limits. Each is where the host meets that pure element (face-centred cubic Ni; face-centred cubic Al) or, if that comes first, where the other element's vacancies cost nothing. Each method has its own limits, which are named as in r²SCAN. These are outer bounds, which ignore antisites, the host's other compounds and any that the guest would form. A relaxation volume is by how much the defect would swell a free crystal, and directions are on the conventional cell's three axes.", "known_errors": "Against measurements, the main method's activation energies with equilibrium vacancies, taken at a pure element's chemical potential or midway between the two and not at these records' narrower limits, were 51% off on average (2.25 eV, and at worst 101% too high, for Mo in MoSi₂) for 10 cases in TiC, ZrC, NbC, NiAl, MoSi₂, TiSi₂, CoSi₂ and TiN, and 9 were too high. That misses our mark for the values. The other functionals erred alike. The cell's size and the search's limits explain a part. The rest, which wasn't tested, is probably that real samples are off stoichiometry, and diffuse by clusters of defects or along boundaries. So diffusion in a real film may be many decades faster. The barrier wasn't checked apart from the other terms. In tests, a final mesh 1.6 times as dense moved 9 barriers by 0.01 eV on average (0.4% of their size, and 0.03 eV at most), and 21 vacancies' formation energies by 0.03 eV on average (1.4% of their size, and 0.13 eV at most). Cells of twice the size moved 14 barriers by 0.09 eV on average (3.0% of their size, and 0.39 eV at most), and 12 vacancies' formation energies by 0.07 eV on average (2.3% of their size, and 0.29 eV at most). VASP in our DFT code's place moved 7 barriers by 0.01 eV on average (0.3% of their size, and 0.02 eV at most), and 4 vacancies' formation energies by 0.01 eV on average (0.3% of their size, and 0.02 eV at most). The search can miss a lower path or form. Of 53 routes that a test searched again, twice as hard and with other potentials, 4 ended with a saddle or a resting form over 0.1 eV lower, and 2 with one that much higher, by up to 23% of the barrier. Binding energies are less sure in proportion. The denser mesh moved 7 of them by 0.03 eV on average (9% of their size, and 0.06 eV at most), and the larger cells moved 10 by 0.04 eV (10%, and 0.14 eV at most).", "host": {"name": "NiAl", "structure": "CsCl type", "space_group": "Pm-3m (221)", "r²SCAN lattice constants, Å": [2.864, 2.864, 2.864], "r²SCAN bulk modulus, GPa": 176, "supercell": "108 sites, at least 12.15 Å from their images", "formation energy, eV per atom": {"r²SCAN": -0.67, "PBEsol": -0.67, "RPBE": -0.64, "optB86b-vdW": -0.66}, "r²SCAN mean Bader charges, e": {"Ni": -1.94, "Al": 1.94}, "r²SCAN chemical potentials, in eV from the pure elements'": {"Ni-rich": {"Ni": 0.0, "Al": -1.35}, "Al-rich (where Ni vacancies cost nothing)": {"Ni": -1.06, "Al": -0.29}}}, "values": {"migration barrier, eV": {"r²SCAN": 2.55, "PBEsol": 2.41, "RPBE": 2.13, "optB86b-vdW": 2.21}, "vacancy's formation energy, eV": {"against pure Al": {"r²SCAN": 2.3, "PBEsol": 2.22, "RPBE": 2.09, "optB86b-vdW": 2.13}, "Ni-rich": {"r²SCAN": 0.96, "PBEsol": 0.88, "RPBE": 0.81, "optB86b-vdW": 0.82}, "Al-rich (where Ni vacancies cost nothing)": {"r²SCAN": 2.01, "PBEsol": 2.0, "RPBE": 1.86, "optB86b-vdW": 1.88}}, "activation energy with equilibrium vacancies, eV": {"Ni-rich": {"r²SCAN": 2.58, "PBEsol": 2.45, "RPBE": 2.13, "optB86b-vdW": 2.21}, "Al-rich (where Ni vacancies cost nothing)": {"r²SCAN": 3.64, "PBEsol": 3.57, "RPBE": 3.17, "optB86b-vdW": 3.27}}, "the lone vacancy": "It rebuilds itself, which gains 0.47 eV in r²SCAN with the quicker settings. Empty or shared site: Ni. An atom of Ni stands on a site of Al.", "binding energy of the lowest pair, eV": {"r²SCAN": 0.93, "PBEsol": 0.83, "RPBE": 0.81, "optB86b-vdW": 0.82}, "activation energy at a fixed concentration of vacancies, eV": {"r²SCAN": 1.63, "PBEsol": 1.57, "RPBE": 1.32, "optB86b-vdW": 1.39}, "the path's highest hop that moves the guest": {"in which": "an atom of Al moves 2.82 Å, an atom of Ni moves 2.35 Å and the guest moves 1.32 Å", "its top over the lowest pair, eV": {"r²SCAN": 2.55, "PBEsol": 2.41, "RPBE": 2.13, "optB86b-vdW": 2.21}}, "directions": "That barrier is for travel in all three dimensions.", "agreement": "r²SCAN, PBEsol, RPBE and optB86b-vdW put the migration barrier from 2.13 to 2.55 eV, a spread of 16% of r²SCAN's value."}, "rates": {"about": "Each is log₁₀ of a rate in s⁻¹, as ν exp(−E/kT) with that functional's energy. ν is 3.8 THz, the frequency in a sine-shaped well of the limiting hop's r²SCAN height, length and mass. That leaves out the entropy and the number of equivalent hops, which can add two or more decades, and an error of 0.1 eV is 0.75 decades at 400 °C.", "one pair's passages over the highest saddle": {"100 °C": {"r²SCAN": -21.9, "PBEsol": -19.9, "RPBE": -16.2, "optB86b-vdW": -17.2}, "400 °C": {"r²SCAN": -6.5, "PBEsol": -5.4, "RPBE": -3.4, "optB86b-vdW": -4.0}, "800 °C": {"r²SCAN": 0.6, "PBEsol": 1.3, "RPBE": 2.6, "optB86b-vdW": 2.2}}}, "the lowest form, in r²SCAN": {"form": "The guest is on a site of Al, 0.44 Å from its centre. Empty or shared site: Ni (2.1 Å from the guest). An atom of Ni (2.6 Å from the guest) stands on a site of Al.", "guest's nearest atoms' distances, Å": {"Ni": [2.56, 2.56, 2.59, 2.66, 2.69, 2.77, 2.77, 2.86], "Al": [2.9, 2.9, 3.07, 3.07, 3.22]}, "guest's Bader charge, e": 1.51, "guest's Bader volume, Å³": 13.2, "guest's moment, μB": 0.0, "relaxation volume, Å³": 6.9, "atoms around the guest (x y z from it, Å)": "Ni 1.77 -1.47 1.11; Ni -1.47 1.77 1.11; Ni 0.17 0.17 2.58; Ni 1.71 1.71 1.11; Ni -1.34 -1.34 -1.90; Ni 1.61 -1.34 -1.82; Ni -1.34 1.61 -1.82; Ni 1.58 1.58 -1.78; Al -2.86 0.19 -0.42; Al 0.19 -2.86 -0.42; Al 3.04 0.14 -0.37; Al 0.14 3.04 -0.37; Al 0.15 0.15 -3.22"}, "the highest saddle, in r²SCAN": {"on a hop in which": "an atom of Al moves 2.82 Å, an atom of Ni moves 2.35 Å and the guest moves 1.32 Å", "guest's nearest atoms' distances, Å": {"Ni": [2.57, 2.57, 2.62, 2.62, 2.68, 2.68, 2.69, 2.69], "Al": [2.94, 2.94, 2.97, 2.97, 3.03, 3.06]}, "guest's Bader charge, e": 1.46, "guest's Bader volume, Å³": 12.6, "guest's moment, μB": 0.0, "relaxation volume, Å³": 14.4, "atoms around the guest (x y z from it, Å)": "Ni -1.56 1.28 1.60; Ni -1.56 1.28 -1.60; Ni 1.58 1.19 1.71; Ni 1.58 1.19 -1.71; Ni -1.50 -1.67 -1.48; Ni -1.49 -1.67 1.48; Ni 1.51 -1.65 1.49; Ni 1.51 -1.65 -1.49; Al 2.93 -0.13 0.00; Al -2.93 -0.19 0.00; Al 0.00 -0.21 2.96; Al 0.00 -0.21 -2.96; Al 1.29 2.75 0.00; Al 0.01 -3.06 0.00"}, "path": {"about": "Energies here are r²SCAN's with the quicker settings, over form A, which is the lowest with the final ones. These hops can be repeated without end, and each round advances the guest by 1.65 Å along [1 1 1] on average.", "forms": {"A": {"energy, eV": 0.0, "form": "The guest is on a site of Al, 0.44 Å from its centre. Empty or shared site: Ni (2.1 Å from the guest). An atom of Ni (2.6 Å from the guest) stands on a site of Al."}, "B": {"energy, eV": 0.51, "form": "The guest lies off the sites, 1.43 Å from the nearest. Empty sites: Al (1.4 Å from the guest), Al (1.4 Å from the guest)."}, "C": {"energy, eV": 0.6, "form": "The guest is on a site of Al, 0.22 Å from its centre. Empty or shared site: Ni (2.3 Å from the guest). An atom of Ni (3.7 Å from the guest) stands on a site of Al."}}, "hops": [{"from": "A", "to": "B", "in which": "an atom of Ni moves 2.95 Å and the guest moves 1.07 Å", "top, eV": 1.93}, {"from": "B", "to": "C", "in which": "an atom of Al moves 2.82 Å, an atom of Ni moves 2.35 Å and the guest moves 1.32 Å", "top, eV": 2.55}, {"from": "C", "to": "B", "in which": "an atom of Al moves 2.82 Å, an atom of Ni moves 2.35 Å and the guest moves 1.32 Å", "top, eV": 2.55}, {"from": "B", "to": "A", "in which": "an atom of Ni moves 2.95 Å and the guest moves 1.07 Å", "top, eV": 1.93}]}, "run_times": ["r²SCAN relaxation of the perfect supercell, in our DFT code (108 atoms): 32 s on 16 vCPUs (AMD EPYC).", "r²SCAN single points at the full cutoff, on the fine mesh with a search for lower electronic states, and on the coarse mesh, in our DFT code, 2 runs (107 to 108 atoms): 1,017 to 1,209 s each on 16 vCPUs (AMD EPYC).", "single points in PBEsol, RPBE, optB86b-vdW, in our DFT code, 2 runs (107 to 108 atoms): 93 to 97 s each on 8 vCPUs (AMD EPYC).", "relaxations of a reference crystal or molecule in each functional, in our DFT code, 8 runs (1 to 2 atoms): 6 to 23 s each on 8 vCPUs (AMD EPYC, Intel Xeon).", "a search for forms and paths with the learned potential PET-OMat-S 1.0, which only proposes structures (107 atoms): 660 s on 8 vCPUs (AMD EPYC).", "a stretch of the search for the lowest path, which is many r²SCAN relaxations and elastic bands, in our DFT code (107 atoms): 65 s on one H100.", "r²SCAN single points at the full cutoff, on the fine mesh with a search for lower electronic states, and on the coarse mesh, in our DFT code, 3 runs (107 to 108 atoms): 44 to 57 s each on one H100.", "single points in PBEsol, RPBE, optB86b-vdW, in our DFT code, 2 runs (107 to 108 atoms): 12 to 25 s each on one H100.", "a search for single sites' forms with the learned potential PET-OMat-S 1.0, which only proposes structures, 2 runs (107 to 108 atoms): 29 to 195 s each on 4 vCPUs (AMD EPYC, Intel Xeon).", "r²SCAN relaxations of one site, in our DFT code, 2 runs (107 to 108 atoms): 36 to 54 s each on 8 vCPUs (AMD EPYC)."]}